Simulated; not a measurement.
{"series": "XPS lines: A vacancy of O (3-fold in the interior), in a stack of monoclinic HfO₂(001) between TaN(001) electrodes, by its depth", "what_changes": "its depth. The atom with the hole differs too, as each member says", "about": "These values are gathered from the members' own records, and the series may have further members that aren't given here. A pair of members is compared in the methods that have both. The methods disagree on it if two put it in opposite orders, each by more than any stated margin, and it's otherwise too close to tell if one is within that margin. Signs are counted likewise. A percentage is null where the mean size is within the margin. Agreement between methods doesn't show that they're right.", "quantities": [{"quantity": "the change that the defect makes in an atom's Hf 4f binding energy, in eV", "methods_and_checks": ["XPS binding energies by ΔSCF in VASP 6.6.1, with plane waves to 420 eV and PAW potentials, in the meta-GGA r²SCAN, the meta-GGA LAK and the GGA PBEsol, each self-consistent. A binding energy is the total energy with one core electron taken from one atom, less the ground state's, with the atoms held. The valence electrons relax about the hole. The hole is spherical and has no spin, and the other core electrons are frozen, so there are no multiplets, spin–orbit splittings, satellites or widths. The structures were relaxed beforehand in our DFT code's r²SCAN. The runs have the one k-point (¼, ¼, 0), 0.2 eV of Gaussian smearing and no spin. The electron goes to the Fermi level, so the cell stays neutral. The hole's periodic images are removed by this study's own model of a Gaussian charge between grounded plates, with the oxide's calculated optical permittivity. The metal's electrons screen the hole, partly on its own atom, whose gain is counted in the bands within about 1 eV of the Fermi level. Holes are made only in the metal and within about 5.5 Å of it, since in so small a cell a further one and its images can pull the oxide's conduction band down to the Fermi level. The defect has the lowest form that a search found near its site, from starts that were built by rule or proposed by learned potentials. It's named as it was built, and its bonds show what it became. Only a few of the added and near atoms have a hole. Most near ones were picked for a bond to an added atom or for the largest change of their potential in our DFT code, so they aren't typical. The Fermi level sets its charge. Its own images are removed by that model too, with the static permittivity and a charge that is fitted to the far atoms' levels. Each binding energy is calculated as a difference from the same line in a gas. A shift uses no measured value. Against measurements, this study's HSE06 values (r²SCAN's at metals) were off on average by 0.32 eV (28.4%) in 55 shifts of atoms at interfaces or defects (with the right sign in 50 of the 51 of 0.3 eV or more), 0.33 eV (12.1%) in 16 shifts between layers (with the right sign in 16 of the 16 of 0.3 eV or more) and 0.42 eV (42% of a typical shift of 1 eV) in 38 lines counted from another element's or from a metal's Fermi level. Our marks are 25% with nine right signs in ten for each of the first two groups, and 0.5 eV for the third. By those, the first misses. Without GeO₂'s values, whose miss led us to change Ge's PAW file, the first group was 0.29 eV (26.6%) off, and the first misses. 49 more measured values have no calculated one. A measured peak's assignment to a bonding is itself often inferred, and some were measured on another shell, as Ga's and Ge's 3d. As a test of the frozen core, HSE06's shifts between gas molecules were set against all-electron ΔSCF in PySCF: Hf 4f was, on average over 3 shifts, 0.29 eV (21%) too large. Each value is one atom's, in one small model, and atoms of one bonding differ by a few tenths of an eV in a glass. The core is frozen but for the hole."], "members": [{"member": "a vacancy of O (built at O132), 2.0 Å into the monoclinic HfO₂(001) from the electrode's outer plane at interface 1: Hf142, 2.0 Å from the defect's centre, with bonds to four O and one N", "note": "With the defect, N121 lies 2.4 Å from its own site in the clean stack; N121 has moved onto the site of O132. In r²SCAN, LAK and PBEsol the hole on Hf142 with the defect takes much of an electron from the metal, so its line is a well-screened state's, up to about 1 eV under the poorly screened one. In r²SCAN, LAK and PBEsol the hole on Hf142 in the clean stack takes much of an electron from the metal, so its line is a well-screened state's, up to about 1 eV under the poorly screened one.", "r²SCAN": -0.19, "LAK": -0.16, "PBEsol": -0.23}, {"member": "a vacancy of O (built at O308), 1.9 Å into the monoclinic HfO₂(001) from the electrode's outer plane at interface 2: Hf299, 2.6 Å from the defect's centre, with bonds to five O and one N", "note": "With the defect, N7 lies 1.8 Å from its own site in the clean stack; N7 has moved onto the site of O308. In r²SCAN and PBEsol the hole on Hf299 with the defect takes much of an electron from the metal, so its line is a well-screened state's, up to about 1 eV under the poorly screened one. In r²SCAN, LAK and PBEsol the hole on Hf299 in the clean stack takes much of an electron from the metal, so its line is a well-screened state's, up to about 1 eV under the poorly screened one.", "r²SCAN": -0.47, "LAK": -0.47, "PBEsol": -0.43}], "agreement": {"margin": 0.1, "all methods": {"on_each_member's_sign": {"agree": 2, "disagree": 0}, "on_each_pair's_order": {"agree": 1, "disagree": 0}}, "LAK against r²SCAN": {"on_each_member's_sign": {"agree": 2, "disagree": 0}, "on_each_pair's_order": {"agree": 1, "disagree": 0}, "mean_difference": 0.015, "mean_absolute_difference_as_percent_of_the_mean_size": 4.5, "mean_absolute_difference_in_changes_between_members_as_percent_of_their_mean_size": 10.7}, "PBEsol against r²SCAN": {"on_each_member's_sign": {"agree": 2, "disagree": 0}, "on_each_pair's_order": {"agree": 1, "disagree": 0}, "mean_difference": 0.0, "mean_absolute_difference_as_percent_of_the_mean_size": 12.1, "mean_absolute_difference_in_changes_between_members_as_percent_of_their_mean_size": 28.6}}}, {"quantity": "the change that the defect makes in an atom's N 1s binding energy, in eV", "methods_and_checks": ["XPS binding energies by ΔSCF in VASP 6.6.1, with plane waves to 420 eV and PAW potentials, in the meta-GGA r²SCAN, the meta-GGA LAK and the GGA PBEsol, each self-consistent. A binding energy is the total energy with one core electron taken from one atom, less the ground state's, with the atoms held. The valence electrons relax about the hole. The hole is spherical and has no spin, and the other core electrons are frozen, so there are no multiplets, spin–orbit splittings, satellites or widths. The structures were relaxed beforehand in our DFT code's r²SCAN. The runs have the one k-point (¼, ¼, 0), 0.2 eV of Gaussian smearing and no spin. The electron goes to the Fermi level, so the cell stays neutral. The hole's periodic images are removed by this study's own model of a Gaussian charge between grounded plates, with the oxide's calculated optical permittivity. The metal's electrons screen the hole, partly on its own atom, whose gain is counted in the bands within about 1 eV of the Fermi level. Holes are made only in the metal and within about 5.5 Å of it, since in so small a cell a further one and its images can pull the oxide's conduction band down to the Fermi level. The defect has the lowest form that a search found near its site, from starts that were built by rule or proposed by learned potentials. It's named as it was built, and its bonds show what it became. Only a few of the added and near atoms have a hole. Most near ones were picked for a bond to an added atom or for the largest change of their potential in our DFT code, so they aren't typical. The Fermi level sets its charge. Its own images are removed by that model too, with the static permittivity and a charge that is fitted to the far atoms' levels. Each binding energy is calculated as a difference from the same line in a gas, and put on an absolute scale by the measured N 1s at 405.56 eV in NH₃ (as given in Huang, J. Chem. Theory Comput., 20, 7990, 2024). A shift uses no measured value. Against measurements, this study's HSE06 values (r²SCAN's at metals) were off on average by 0.32 eV (28.4%) in 55 shifts of atoms at interfaces or defects (with the right sign in 50 of the 51 of 0.3 eV or more), 0.33 eV (12.1%) in 16 shifts between layers (with the right sign in 16 of the 16 of 0.3 eV or more) and 0.42 eV (42% of a typical shift of 1 eV) in 38 lines counted from another element's or from a metal's Fermi level. Our marks are 25% with nine right signs in ten for each of the first two groups, and 0.5 eV for the third. By those, the first misses. Without GeO₂'s values, whose miss led us to change Ge's PAW file, the first group was 0.29 eV (26.6%) off, and the first misses. 49 more measured values have no calculated one. A measured peak's assignment to a bonding is itself often inferred, and some were measured on another shell, as Ga's and Ge's 3d. As a test of the frozen core, HSE06's shifts between gas molecules were set against all-electron ΔSCF in PySCF: N 1s was, on average over 5 shifts, 0.07 eV (2%) off. Each value is one atom's, in one small model, and atoms of one bonding differ by a few tenths of an eV in a glass. The core is frozen but for the hole."], "members": [{"member": "a vacancy of O (built at O132), 2.0 Å into the monoclinic HfO₂(001) from the electrode's outer plane at interface 1: N121, 0.2 Å from the defect's centre, with bonds to two Hf and one Ta", "note": "With the defect, N121 lies 2.4 Å from its own site in the clean stack; N121 has moved onto the site of O132.", "r²SCAN": -0.49, "LAK": -0.48, "PBEsol": -0.57}, {"member": "a vacancy of O (built at O308), 1.9 Å into the monoclinic HfO₂(001) from the electrode's outer plane at interface 2: N7, 0.8 Å from the defect's centre, with bonds to three Ta and two Hf", "note": "With the defect, N7 lies 1.8 Å from its own site in the clean stack; N7 has moved onto the site of O308.", "r²SCAN": -0.84, "LAK": -0.85, "PBEsol": -0.88}], "agreement": {"margin": 0.1, "all methods": {"on_each_member's_sign": {"agree": 2, "disagree": 0}, "on_each_pair's_order": {"agree": 1, "disagree": 0}}, "LAK against r²SCAN": {"on_each_member's_sign": {"agree": 2, "disagree": 0}, "on_each_pair's_order": {"agree": 1, "disagree": 0}, "mean_difference": 0.0, "mean_absolute_difference_as_percent_of_the_mean_size": 1.5, "mean_absolute_difference_in_changes_between_members_as_percent_of_their_mean_size": 5.7}, "PBEsol against r²SCAN": {"on_each_member's_sign": {"agree": 2, "disagree": 0}, "on_each_pair's_order": {"agree": 1, "disagree": 0}, "mean_difference": -0.06, "mean_absolute_difference_as_percent_of_the_mean_size": 9.0, "mean_absolute_difference_in_changes_between_members_as_percent_of_their_mean_size": 11.4}}}, {"quantity": "the change that the defect makes in an atom's O 1s binding energy, in eV", "methods_and_checks": ["XPS binding energies by ΔSCF in VASP 6.6.1, with plane waves to 420 eV and PAW potentials, in the meta-GGA r²SCAN, the meta-GGA LAK and the GGA PBEsol, each self-consistent. A binding energy is the total energy with one core electron taken from one atom, less the ground state's, with the atoms held. The valence electrons relax about the hole. The hole is spherical and has no spin, and the other core electrons are frozen, so there are no multiplets, spin–orbit splittings, satellites or widths. The structures were relaxed beforehand in our DFT code's r²SCAN. The runs have the one k-point (¼, ¼, 0), 0.2 eV of Gaussian smearing and no spin. The electron goes to the Fermi level, so the cell stays neutral. The hole's periodic images are removed by this study's own model of a Gaussian charge between grounded plates, with the oxide's calculated optical permittivity. The metal's electrons screen the hole, partly on its own atom, whose gain is counted in the bands within about 1 eV of the Fermi level. Holes are made only in the metal and within about 5.5 Å of it, since in so small a cell a further one and its images can pull the oxide's conduction band down to the Fermi level. The defect has the lowest form that a search found near its site, from starts that were built by rule or proposed by learned potentials. It's named as it was built, and its bonds show what it became. Only a few of the added and near atoms have a hole. Most near ones were picked for a bond to an added atom or for the largest change of their potential in our DFT code, so they aren't typical. The Fermi level sets its charge. Its own images are removed by that model too, with the static permittivity and a charge that is fitted to the far atoms' levels. Each binding energy is calculated as a difference from the same line in a gas, and put on an absolute scale by the measured O 1s at 539.9 eV in H₂O (as given in Huang, J. Chem. Theory Comput., 20, 7990, 2024). A shift uses no measured value. Against measurements, this study's HSE06 values (r²SCAN's at metals) were off on average by 0.32 eV (28.4%) in 55 shifts of atoms at interfaces or defects (with the right sign in 50 of the 51 of 0.3 eV or more), 0.33 eV (12.1%) in 16 shifts between layers (with the right sign in 16 of the 16 of 0.3 eV or more) and 0.42 eV (42% of a typical shift of 1 eV) in 38 lines counted from another element's or from a metal's Fermi level. Our marks are 25% with nine right signs in ten for each of the first two groups, and 0.5 eV for the third. By those, the first misses. Without GeO₂'s values, whose miss led us to change Ge's PAW file, the first group was 0.29 eV (26.6%) off, and the first misses. 49 more measured values have no calculated one. A measured peak's assignment to a bonding is itself often inferred, and some were measured on another shell, as Ga's and Ge's 3d. Of the shifts in the first two groups, O's 12 were 0.50 eV (32.1%) off. As a test of the frozen core, HSE06's shifts between gas molecules were set against all-electron ΔSCF in PySCF: O 1s was, on average over 15 shifts, 0.02 eV (1%) off. Each value is one atom's, in one small model, and atoms of one bonding differ by a few tenths of an eV in a glass. The core is frozen but for the hole."], "members": [{"member": "a vacancy of O (built at O132), 2.0 Å into the monoclinic HfO₂(001) from the electrode's outer plane at interface 1: O162, 2.6 Å from the defect's centre, with bonds to four Hf", "note": "With the defect, N121 lies 2.4 Å from its own site in the clean stack; N121 has moved onto the site of O132.", "r²SCAN": -0.06, "LAK": -0.05, "PBEsol": -0.04}, {"member": "a vacancy of O (built at O308), 1.9 Å into the monoclinic HfO₂(001) from the electrode's outer plane at interface 2: O303, 2.5 Å from the defect's centre, with bonds to two Hf", "note": "With the defect, N7 lies 1.8 Å from its own site in the clean stack; N7 has moved onto the site of O308.", "r²SCAN": -0.36, "LAK": -0.38, "PBEsol": -0.31}], "agreement": {"margin": 0.1, "all methods": {"on_each_member's_sign": {"agree": 1, "disagree": 0, "too_close_to_tell": 1}, "on_each_pair's_order": {"agree": 1, "disagree": 0}}, "LAK against r²SCAN": {"on_each_member's_sign": {"agree": 1, "disagree": 0, "too_close_to_tell": 1}, "on_each_pair's_order": {"agree": 1, "disagree": 0}, "mean_difference": -0.005, "mean_absolute_difference_as_percent_of_the_mean_size": 7.1, "mean_absolute_difference_in_changes_between_members_as_percent_of_their_mean_size": 10.0}, "PBEsol against r²SCAN": {"on_each_member's_sign": {"agree": 1, "disagree": 0, "too_close_to_tell": 1}, "on_each_pair's_order": {"agree": 1, "disagree": 0}, "mean_difference": 0.035, "mean_absolute_difference_as_percent_of_the_mean_size": 16.7, "mean_absolute_difference_in_changes_between_members_as_percent_of_their_mean_size": 10.0}}}, {"quantity": "the change that the defect makes in an atom's Ta 4f binding energy, in eV", "methods_and_checks": ["XPS binding energies by ΔSCF in VASP 6.6.1, with plane waves to 420 eV and PAW potentials, in the meta-GGA r²SCAN, the meta-GGA LAK and the GGA PBEsol, each self-consistent. A binding energy is the total energy with one core electron taken from one atom, less the ground state's, with the atoms held. The valence electrons relax about the hole. The hole is spherical and has no spin, and the other core electrons are frozen, so there are no multiplets, spin–orbit splittings, satellites or widths. The structures were relaxed beforehand in our DFT code's r²SCAN. The runs have the one k-point (¼, ¼, 0), 0.2 eV of Gaussian smearing and no spin. The electron goes to the Fermi level, so the cell stays neutral. The hole's periodic images are removed by this study's own model of a Gaussian charge between grounded plates, with the oxide's calculated optical permittivity. The metal's electrons screen the hole, partly on its own atom, whose gain is counted in the bands within about 1 eV of the Fermi level. Holes are made only in the metal and within about 5.5 Å of it, since in so small a cell a further one and its images can pull the oxide's conduction band down to the Fermi level. The defect has the lowest form that a search found near its site, from starts that were built by rule or proposed by learned potentials. It's named as it was built, and its bonds show what it became. Only a few of the added and near atoms have a hole. Most near ones were picked for a bond to an added atom or for the largest change of their potential in our DFT code, so they aren't typical. The Fermi level sets its charge. Its own images are removed by that model too, with the static permittivity and a charge that is fitted to the far atoms' levels. Each binding energy is calculated as a difference from the same line in a gas. A shift uses no measured value. Against measurements, this study's HSE06 values (r²SCAN's at metals) were off on average by 0.32 eV (28.4%) in 55 shifts of atoms at interfaces or defects (with the right sign in 50 of the 51 of 0.3 eV or more), 0.33 eV (12.1%) in 16 shifts between layers (with the right sign in 16 of the 16 of 0.3 eV or more) and 0.42 eV (42% of a typical shift of 1 eV) in 38 lines counted from another element's or from a metal's Fermi level. Our marks are 25% with nine right signs in ten for each of the first two groups, and 0.5 eV for the third. By those, the first misses. Without GeO₂'s values, whose miss led us to change Ge's PAW file, the first group was 0.29 eV (26.6%) off, and the first misses. 49 more measured values have no calculated one. A measured peak's assignment to a bonding is itself often inferred, and some were measured on another shell, as Ga's and Ge's 3d. As a test of the frozen core, HSE06's shifts between gas molecules were set against all-electron ΔSCF in PySCF: Ta 4f was, in one shift, 0.02 eV (1%) too small. Each value is one atom's, in one small model, and atoms of one bonding differ by a few tenths of an eV in a glass. The core is frozen but for the hole."], "members": [{"member": "a vacancy of O (built at O132), 2.0 Å into the monoclinic HfO₂(001) from the electrode's outer plane at interface 1: Ta129, 2.0 Å from the defect's centre, with bonds to five N", "note": "With the defect, N121 lies 2.4 Å from its own site in the clean stack; N121 has moved onto the site of O132.", "r²SCAN": -0.05, "LAK": -0.06, "PBEsol": -0.04}, {"member": "a vacancy of O (built at O308), 1.9 Å into the monoclinic HfO₂(001) from the electrode's outer plane at interface 2: Ta26, 2.1 Å from the defect's centre, with bonds to five N", "note": "With the defect, N7 lies 1.8 Å from its own site in the clean stack; N7 has moved onto the site of O308.", "r²SCAN": -0.29, "LAK": -0.24, "PBEsol": -0.33}], "agreement": {"margin": 0.1, "all methods": {"on_each_member's_sign": {"agree": 1, "disagree": 0, "too_close_to_tell": 1}, "on_each_pair's_order": {"agree": 1, "disagree": 0}}, "LAK against r²SCAN": {"on_each_member's_sign": {"agree": 1, "disagree": 0, "too_close_to_tell": 1}, "on_each_pair's_order": {"agree": 1, "disagree": 0}, "mean_difference": 0.02, "mean_absolute_difference_as_percent_of_the_mean_size": 17.6, "mean_absolute_difference_in_changes_between_members_as_percent_of_their_mean_size": 25.0}, "PBEsol against r²SCAN": {"on_each_member's_sign": {"agree": 1, "disagree": 0, "too_close_to_tell": 1}, "on_each_pair's_order": {"agree": 1, "disagree": 0}, "mean_difference": -0.015, "mean_absolute_difference_as_percent_of_the_mean_size": 14.7, "mean_absolute_difference_in_changes_between_members_as_percent_of_their_mean_size": 20.8}}}]}